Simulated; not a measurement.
{"formula": "RuTa2O7F", "space_group": "Cmmm", "property": "relaxed structure and formation energy", "method": {"name": "r²SCAN", "program": "dft", "known_error": "On oxides and halides in our tests, it missed measured formation enthalpies by 0.07 eV per atom and volumes by 1% on average. Its competing phases and elements may have used any of our builds. Put on one zero, their energies agreed within 0.13 meV per atom in nine of ten, but about one magnetic run in fifty ended in another state."}, "notes": ["A learned potential took the relaxation's first steps, and DFT finished it. No distortion of lower symmetry was looked for, except any that an order of spins or orbitals brings, so the crystal may be unstable against one.", "The values with spin–orbit coupling rest on a further run, with no atom moved and the spins started along c. All the others leave it out.", "The hull is built from a list of measured and predicted phases of these elements, in the same method. Most of those were relaxed by a learned potential and then loosely by DFT, which in a few left the potential's cell as it was.", "In our tests the cohesive energies of 22 transition metals missed by 0.4 eV per atom on average, and a compound carries its elements' errors in proportion.", "A label such as O1 counts that element's sites, in the structure's order.", "The formation energy is relative to hcp Ru, bcc Ta, O₂ molecules and F₂ molecules.", "Our list of phases has no other structure of this formula, so none was compared.", "Its gap is called direct or indirect in the zone of the magnetic cell, which is twice as large as the crystal's primitive cell and folds its bands.", "The magnetic orders were compared without spin–orbit coupling, which is strong on Ru, and can change which is lowest.", "r²SCAN can choose the wrong magnetic order, or give one to a crystal that really has none."], "caution": "Some of these results are doubtful; see the notes after them.", "values": {"formation_energy_eV_per_atom": -2.49, "energy_above_hull_meV_per_atom": 15, "cohesive_energy_eV_per_atom": 6.4, "band_gap_eV": 0.5, "gap_is_direct": false, "least_direct_gap_eV": 0.59, "density_g_per_cm3": 7.66, "volume_Å3_per_atom": 11.71, "magnetic_order": "antiferromagnetic", "kind_of_order_is_decided_in_this_method": true, "net_moment_μB_per_formula_unit": 0.0, "formation_energy_with_spin_orbit_eV_per_atom": -2.487, "band_gap_with_spin_orbit_eV": 0.48, "dimensions_of_bonding": 3, "is_polar": false, "nearest_neighbours_Å": {"Ru–O": 1.9, "Ta–O": 1.91, "Ta–F": 2.07}, "neighbours": {"Ru": "6 O (2 at 1.90 and 4 at 1.96 Å) [RuO₆ octahedron, angles 76 to 104°]", "Ta": "6 O (2 at 1.91, 2 at 2.05 and 2 at 2.08 Å) and 1 F at 2.07 Å [TaO₆F pentagonal bipyramid]", "O1": "2 Ru at 1.90 Å (180° apart)", "O2": "2 Ta at 1.91 Å (169° apart)", "O3": "1 Ru at 1.96 Å and 2 Ta at 2.05 and 2.08 Å", "F": "2 Ta at 2.07 Å (180° apart)"}, "shortest_distances_of_other_pairs_Å": {"Ru–Ta": 3.2, "Ta–Ta": 3.41, "Ru–Ru": 3.79}, "lowest_mixture_of_other_formulas": [{"formula": "Ta3O7F", "space_group": "Cmmm", "share_of_atoms": 0.5, "formation_energy_eV_per_atom": -3.161, "structure_is_from": "the Materials Project"}, {"formula": "Ru2O5", "space_group": "C2/c", "share_of_atoms": 0.318, "formation_energy_eV_per_atom": -1.031, "structure_is_from": "Alexandria"}, {"formula": "TaO2F", "space_group": "P3_121", "share_of_atoms": 0.182, "formation_energy_eV_per_atom": -3.283, "structure_is_from": "our own calculations"}], "energy_above_that_mixture_meV_per_atom": 15}, "structure": {"cell": {"a": 6.441, "b": 10.538, "c": 3.794}, "sites": [["Ru", "2a", 0, 0, 0], ["Ta", "4i", 0, 0.3034, 0], ["O", "2d", 0, 0, 0.5], ["O", "4j", 0, 0.3201, 0.5], ["O", "8p", 0.1873, 0.1464, 0], ["F", "2b", 0.5, 0, 0]], "relaxed_in": "r²SCAN", "before_relaxation": {"source": "a calculated one, made by putting other elements into a structure from the Materials Project or the Crystallography Open Database and relaxing it with the learned potential PET-OMat", "space_group": "Cmmm", "cell": {"a": 6.465, "b": 10.748, "c": 3.812}, "sites": [["Ru", "2a", 0, 0, 0], ["Ta", "4i", 0, 0.304, 0], ["O", "2d", 0, 0, 0.5], ["O", "4j", 0, 0.3206, 0.5], ["O", "8p", 0.1857, 0.1483, 0], ["F", "2b", 0.5, 0, 0]]}}, "notes_on_the_results": {"notes": ["Through its 6 O, Ru shares edges with 2 Ta, and corners with 2 Ru (Ru–O–Ru 180°) and 4 Ta. Through its 6 O and 1 F, Ta shares edges with 1 Ru and 2 Ta, and corners with 2 Ru and 3 Ta.", "Without a U, the gap in r²SCAN of a compound with moments on an open d shell can be several times too narrow."]}, "run_times": {"relaxation_and_ground_state": ["The learned potential PET-MAD, first guess at the structure, which DFT may not use (11 atoms): 18 s on 4 vCPUs (AMD EPYC).", "r²SCAN single point, 15 runs (11 atoms): from 9 s (224 k-points, light settings) to 33 s (250 k-points, spin-polarised, light settings) on 4 vCPUs (AMD EPYC), summing to 5.0 min.", "r²SCAN single point, 14 runs (spin-polarised): from 9 s (22 atoms, 5×5×5 k-mesh, light settings) to 26 s (22 atoms, 162 k-points, light settings) on 16 vCPUs (AMD EPYC), summing to 3.2 min.", "r²SCAN relaxation, 6 runs (spin-polarised, 6 steps): from 13 s (22 atoms, 72 k-points) to 26 s (11 atoms, 704 k-points) on 16 vCPUs (AMD EPYC), summing to 1.8 min.", "r²SCAN single point (11 atoms, 72 k-points, spin-polarised): 9 s on 4 vCPUs (AMD EPYC).", "r²SCAN relaxation (11 atoms, 300 k-points, spin-polarised, 6 steps): 16 s on 16 vCPUs (AMD EPYC).", "r²SCAN single point with band energies, 3 runs (22 atoms, spin-polarised): from 10 s (48 k-points, bands at 11 k-points) to 28 s (144 k-points, bands at 102 k-points) on 16 vCPUs (AMD EPYC), summing to 51 s.", "r²SCAN+SOC single point with band energies (22 atoms, 48 k-points, bands at 11 k-points): 83 s on 16 vCPUs (AMD EPYC).", "Together these used 2.4 vCPU-hours."]}}